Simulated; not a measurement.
{"formula": "DyAuGe", "space_group": "P6_3mc", "property": "plasma frequency and Fermi velocity", "method": {"name": "r²SCAN", "program": "Our DFT code and BoltzTraP2 26.3.1", "known_error": "In our tests on 28 metals, its plasma frequencies missed the measured ones by 13% in the median and were mostly too high, most of all in the magnets Fe and FeSn, at 1.7 and 2.6 times the measured."}, "notes": ["BoltzTraP2 interpolated the bands from 850 irreducible k-points. The sums over the Fermi surface are at 300 K, without spin–orbit coupling. The plasma frequency is Drude's, unscreened. All electrons are taken to have one mean free path λ, which isn't calculated. Correlations that make electrons heavier are left out.", "The remaining notes are on the crystal's structure and ground state.", "Dy is calculated as trivalent, with its 4f electrons held in the core, so their moment and levels are left out. Its PAW file is pslibrary's, regenerated with an added f projector that was set by agreement with VASP.", "The ground state's values with spin–orbit coupling are our DFT code's without it, plus the changes that VASP finds in r²SCAN, since our DFT code can't add it with our PAW files that hold 4f electrons in the core."], "caution": "Some of these results are doubtful; see the notes after them.", "structure": {"cell": {"a": 4.423, "c": 7.336}, "sites": [["Dy", "2a", 0, 0, 0], ["Au", "2b", "1/3", "2/3", 0.2115], ["Ge", "2b", "1/3", "2/3", 0.792]], "relaxed_in": "r²SCAN", "starting_structure": "a calculated one from the Materials Project"}, "values": {"plasma_frequency_eV": 1.18, "rms_fermi_velocity_1e5_m_per_s": 2.99, "resistivity_times_mean_free_path_1e-16_ohm_m2": 150, "lowest_plasma_frequency_eV": 0.8, "highest_plasma_frequency_eV": 1.34, "resistivity_times_mean_free_path_along_best_axis_1e-16_ohm_m2": 122, "resistivity_times_mean_free_path_along_worst_axis_1e-16_ohm_m2": 283}, "ground_state": {"method": "r²SCAN", "program": "our DFT code", "energy_above_hull_meV_per_atom": 0, "magnetic_order_without_4f_moments": "none"}, "notes_on_the_results": {"notes": ["The plasma frequency is 1.34 eV in the ab plane and 0.80 along c, with a root mean square of 1.18. On their own k-mesh, these sums have 0.12 states per eV and atom at the Fermi level.", "The resistivity times λ is 122 × 10⁻¹⁶ Ω m² in the ab plane and 283 along c, with a harmonic mean of 150.", "In this method it has few carriers, whose number rests on a slight overlap of the bands, so these figures are only rough.", "The remaining notes are on the crystal's structure and ground state.", "Learned potentials relaxed some other structures of this formula and put them higher, and DFT didn't calculate them, so one may still be lower."]}, "run_times": {"this_property": ["Our DFT code, r²SCAN single point with band energies, 2 runs (6 atoms, 486 k-points): 15 s (bands at 64 k-points) and 19 s (bands at 135 k-points) on 4 vCPUs (AMD EPYC).", "Our DFT code, r²SCAN single point with band energies, 5 runs (6 atoms, 486 k-points): from 11 s (bands at 320 k-points) to 15 s (bands at 850 k-points) on 16 vCPUs (AMD EPYC), summing to 64 s.", "BoltzTraP2, band interpolation and Boltzmann transport, 4 runs (6 atoms, 5 bands): from 4 s (135 irreducible k-points) to 11 s (850 irreducible k-points) on 4 vCPUs (AMD EPYC), summing to 27 s.", "Together these used 21 vCPU-minutes."]}}